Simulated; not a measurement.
{"formula": "EuBr3·6H2O", "space_group": "P2/c", "property": "refractive index and optical absorption", "method": {"name": "r²SCAN+rVV10 by independent particles, moved to HSE06's gap, without excitons, local fields, phonons or spin–orbit coupling", "program": "dft", "known_error": "We have no test on magnets, and in our tests on 54 other crystals with direct gaps over 1.2 eV, it missed the refractive index measured below the gap by 3% on average."}, "notes": ["Spin–orbit coupling, which is left out, splits a partly filled f shell, and may change the gap and this spectrum markedly.", "The onsets share the error of HSE06's gap. We have no test on trivalent europium, whose empty 4f level may set the gap, and in our tests on three chalcogenides of divalent europium, whose gaps start from 4f levels, HSE06 was 1 to 1.5 eV narrower than the measured gap.", "The remaining notes are on the crystal's structure and ground state.", "r²SCAN puts Eu's filled 4f levels too high, which narrows the gap of a compound of divalent Eu or closes it, and its volume can be 5% too small. It also binds trivalent Eu too weakly, by about 0.6 eV for each Eu atom beyond its usual error, in our test against measurement.", "Beside the open 4f shell of trivalent Ce, Eu or Yb, the gap in r²SCAN+rVV10 usually opens at the 4f levels, and was 4 to 8 times too narrow in our tests on five oxides.", "r²SCAN+rVV10 can choose the wrong magnetic order, or give one to a crystal that really has none."], "caution": "Some of these results are doubtful; see the notes after them.", "values": {"refractive_index_at_long_wavelengths": 1.69, "electronic_permittivity": 2.86, "refractive_index_at_589_nm": 1.92, "refractive_index_at_589_nm_by_polarisation": {"at 24° from c": 1.77, "at 62° from a": 1.94, "along b": 2.04}, "birefringence_at_long_wavelengths": 0.068, "birefringence_at_589_nm": 0.265, "abbe_number": null, "onset_of_direct_absorption_at_1_per_μm_eV": 2.2, "onset_above_band_gap_eV": 0.02, "onset_of_direct_absorption_at_10_per_μm_eV": 2.36, "direct_absorption_at_589_nm_per_μm": 0, "efficiency_of_an_ideal_solar_cell_0.5_μm_thick_by_direct_absorption_percent": 17.4}, "structure": {"cell": {"a": 8.026, "b": 6.736, "c": 12.452, "beta": 127.16}, "sites": [["Eu", "2e", 0, 0.169, 0.25], ["O", "4g", 0.0524, 0.4251, 0.1404], ["O", "4g", 0.2739, 0.0715, 0.2306], ["O", "4g", 0.3285, 0.3148, 0.434], ["H", "4g", 0.0322, 0.4536, 0.8908], ["H", "4g", 0.1935, 0.4707, 0.1778], ["H", "4g", 0.2532, 0.1018, 0.1463], ["H", "4g", 0.3319, 0.0622, 0.7535], ["H", "4g", 0.3667, 0.3408, 0.5235], ["H", "4g", 0.4563, 0.2642, 0.4509], ["Br", "2f", 0.5, 0.6355, 0.25], ["Br", "4g", 0.2002, 0.1595, 0.9469]], "relaxed_in": "r²SCAN+rVV10", "starting_structure": "a measured one from the Crystallography Open Database"}, "ground_state": {"method": "r²SCAN+rVV10", "program": "dft", "energy_above_hull_meV_per_atom": 0, "magnetic_order": "ferromagnetic", "kind_of_order_is_decided_in_this_method": false}, "notes_on_the_results": {"notes": ["Every transition is moved up by 1.89 eV, which makes the least direct gap 2.19 eV, as in HSE06. That is also its band gap, to within 0.02 eV.", "The transition across r²SCAN+rVV10's least direct gap, at Γ, is forbidden or nearly so: its Kane energy 2|p|²/m is under 0.01 eV. No transition at that point up to 3.0 eV higher has a mean Kane energy of 1 eV.", "The polarisations' onsets lie close together: their spread, from where one reaches 1 per μm to where all do, is 0.04 eV.", "Up to 9 eV, the mean ε₂, smoothed by 0.1 eV, has a peak of 1.9 at 2.4 eV.", "The mean index doesn't rise from 656 nm to 486, where it is 1.81 and 1.54, so it has no Abbe number.", "Sunlight (AM1.5G) offers 11.1 mA/cm² above the band gap of 2.18 eV, of which a film 500 nm thick on a mirror, with no reflection at its front, absorbs 10.1. With only the radiative loss of a perfect absorber with that gap, a film's efficiency would be 17.4%. That is as uncertain as the absorption near the edge.", "The shift exceeds the gap that it corrects, so the strength of the absorption near the edge is uncertain. Where that absorption is strong, the index is uncertain too, even at long wavelengths. In a magnet one shift for all transitions is crude, and those within an ion's own shell, which colour many such crystals, are missing. r²SCAN+rVV10 misplaces the f levels of Eu, so the transitions from or to them are unreliable.", "The remaining notes are on the crystal's structure and ground state.", "Its Eu has a moment of about 6 μB, which marks it as trivalent, or nearly so. The real trivalent ion has no moment in its ground state, since its orbital moment, which is left out here, cancels its spin. r²SCAN+rVV10 also puts its one empty majority-spin 4f level at or just above the Fermi level, which closes any real gap or makes it far too narrow.", "The magnetic order is undecided, since the lowest states are too close to rank with confidence."]}, "run_times": {"this_property": ["HSE06 single point with band energies (44 atoms, 18 k-points, bands at 6 k-points, spin-polarised): 78 s on 16 vCPUs (AMD EPYC).", "r²SCAN+rVV10 single point with independent-particle optics (44 atoms, 72 k-points, 36-point k-mesh for the optics, 236 bands, k·p interpolation between the k-points, spin-polarised): 1.9 min on 16 vCPUs (AMD EPYC).", "r²SCAN+rVV10 single point with independent-particle optics (44 atoms, 72 k-points, 1 k-point for the optics, 74 empty bands, spin-polarised): 1.9 min on 16 vCPUs (AMD EPYC).", "Together these used 81 vCPU-minutes."]}}